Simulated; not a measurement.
{"material": "amorphous C₈₅Si₉N₆ at 3.176 g/cm³", "nominal_atomic_percent": {"C": 85.0, "N": 6.0, "Si": 9.0}, "how_its_cells_were_made": "Learned potentials (NEPs) cooled 6 melts of about 100 atoms (starting temperature 5200 to 5900 K) at 12 to 210 K/ps, at the stated density. Of several coolings of each, the amorphous one of lowest energy was annealed by the learned potential PET-MAD. The amorphous ones were 6 from NEP89. VASP, in r²SCAN+rVV10 without spin, then relaxed each glass's atoms at 0 K. Springs hindered gas molecules from forming while it was hot. The density is an input. So fast a quench leaves far more dangling bonds than a real film has, and the composition may really crystallise or unmix.", "cell": "Number 2 of 5. One cell's values scatter about the glass's.", "atoms_in_the_cell": {"C": 85, "N": 6, "Si": 9}, "structure": {"method": "A learned potential's quench, last relaxed in r²SCAN+rVV10 by our DFT code.", "cubic_cell_side_angstrom": 8.921, "positions_angstrom": {"C": [[6.21, 6.94, 2.84], [0.13, 5.61, 1.78], [0.36, 0.23, 2.66], [1.25, 7.0, 0.15], [6.53, 8.51, 8.62], [6.86, 0.7, 2.59], [4.04, 1.64, 1.45], [2.81, 7.47, 3.92], [8.16, 0.67, 1.84], [3.07, 2.41, 8.19], [6.84, 8.79, 6.26], [0.74, 0.76, 0.01], [4.19, 3.46, 3.91], [4.96, 2.15, 3.6], [1.85, 5.58, 4.94], [1.83, 2.73, 3.53], [7.04, 3.42, 2.65], [5.21, 8.32, 4.48], [7.15, 0.98, 8.55], [5.01, 7.27, 7.55], [6.32, 3.44, 8.25], [5.45, 1.72, 4.97], [6.42, 2.75, 5.45], [4.9, 3.98, 1.56], [3.52, 7.71, 2.73], [0.51, 5.58, 6.79], [0.71, 6.84, 1.58], [8.36, 0.94, 0.52], [7.57, 3.29, 7.56], [1.79, 1.0, 0.93], [2.04, 4.18, 5.41], [2.49, 6.59, 8.64], [6.13, 2.16, 2.51], [3.5, 6.51, 1.97], [8.53, 4.94, 0.62], [2.09, 2.04, 6.95], [3.15, 5.44, 2.8], [4.75, 7.24, 0.07], [8.73, 4.93, 5.57], [7.8, 7.61, 6.0], [0.12, 4.88, 3.01], [5.53, 8.15, 0.74], [0.67, 2.63, 6.71], [0.46, 7.65, 2.77], [3.98, 1.21, 2.88], [0.44, 4.02, 0.09], [6.28, 4.07, 5.16], [5.64, 4.63, 8.43], [8.63, 1.57, 6.27], [5.92, 2.08, 8.77], [0.36, 2.77, 4.09], [2.86, 1.91, 5.58], [2.44, 8.37, 4.97], [3.02, 1.61, 0.56], [2.8, 6.31, 7.2], [7.49, 1.01, 7.04], [2.48, 1.28, 3.28], [2.91, 6.06, 4.12], [6.21, 4.46, 2.2], [0.61, 3.59, 5.44], [8.88, 3.32, 7.86], [2.99, 3.84, 8.61], [4.31, 4.67, 0.27], [1.64, 6.47, 6.21], [6.23, 0.41, 4.9], [0.06, 7.99, 5.13], [7.35, 2.36, 6.44], [3.77, 6.25, 0.55], [8.37, 3.62, 3.2], [5.28, 2.42, 1.26], [4.14, 6.61, 6.65], [0.45, 5.64, 4.29], [4.3, 1.48, 5.88], [6.95, 6.51, 5.32], [5.84, 8.38, 2.18], [5.86, 8.36, 7.3], [2.15, 0.86, 4.65], [3.84, 4.07, 2.59], [5.89, 6.99, 4.28], [2.81, 3.15, 4.65], [4.59, 8.69, 3.02], [1.35, 7.9, 5.9], [1.61, 0.74, 2.25], [0.19, 7.09, 3.99], [7.23, 5.15, 5.43]], "N": [[7.47, 7.35, 8.8], [3.3, 8.86, 7.65], [5.04, 4.4, 4.65], [7.26, 0.55, 3.95], [1.76, 3.92, 0.6], [6.43, 5.88, 2.07]], "Si": [[2.17, 4.64, 7.18], [4.54, 5.96, 5.0], [4.0, 8.51, 6.01], [0.02, 0.91, 4.51], [2.02, 4.0, 2.26], [8.75, 6.99, 7.73], [4.47, 1.31, 7.69], [1.65, 0.27, 7.39], [6.91, 5.8, 0.3]]}}, "density": {"method": "It's an input.", "g_per_cm3": 3.18}, "pressure": {"method": "The static pressure at that density, in r²SCAN+rVV10 by our DFT code.", "known_error": "It was within 1.5 GPa of VASP's in 19 films. It depends on the quench, and isn't a prediction of a deposited film's stress.", "caution": "Some of these results are doubtful; see the notes after them.", "gpa": 11.6, "notes_on_the_results": {"caution": ["At this density the quenched network is strongly compressed, so the values below aren't those of a film that is free of stress."]}}, "thermal_conductivity": {"method": "Calculated by the harmonic theory of Allen and Feldman, in r²SCAN+rVV10 without spin, by our plane-wave PAW DFT code. That relaxed the cell's atoms again at its volume, to 0.003 eV/Å, and found its force constants by perturbation theory, at 500 eV and the k-point (¼, ¼, ¼). They were interpolated to 4×4×4 wavevectors. The long-ranged forces of the Born charges are left out in this cell, where the filled and empty levels at that k-point, which may be a defect's, lie within 0.5 eV, and the levels there are smeared by 0.05 eV. A mode's diffusivity sums its couplings to the others by the heat flux, and we gave that sum's delta function a Gaussian's standard deviation of 2.7 meV, which is four spacings of the lower half of the modes. The modes have Bose–Einstein statistics, and the structure is frozen at every temperature. Anharmonicity, the long free paths of sound waves, any electrons' heat and a film's interfaces are left out.", "known_error": "It failed its check, and can read far too low. For 17 films of silicon nitride, silicon and carbon at room temperature, it gave a median 0.7 of the measured value, and 0.4 to 1.0 for eight in ten. It told them apart no better than one constant does. Hydrogenated silicon came out at a third of the measured value, and a bulk diamond-like carbon at under a tenth. Three carbon films read 0.8 to 1.5 at room temperature, and 0.4 to 0.9 at 100 K.", "cautions": ["Some of these results are doubtful; see the notes after them."], "at_300_k_w_per_m_k": 1.76, "along_x_y_and_z_at_300_k_w_per_m_k": [1.79, 1.69, 1.8], "by_temperature_w_per_m_k": {"100 K": 0.429, "150 K": 0.795, "200 K": 1.16, "250 K": 1.49, "300 K": 1.76, "400 K": 2.18, "500 K": 2.45, "600 K": 2.63}, "notes_on_the_results": {"cautions": ["In this cell, halving or doubling the Gaussian changes the value at 300 K by 13%.", "In this cell, halving or doubling the Gaussian changes the value at 100 K by 40%."]}}, "notes_on_the_results": {"remarks": ["One melt gave no relaxation. The relaxation stalled."]}, "run_times": ["r²SCAN+rVV10 relaxation, perturbation theory and Allen–Feldman sums in our DFT code (100 atoms): 285 s on 16 vCPUs (AMD EPYC)."]}